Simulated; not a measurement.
{"formula": "Ti7Sn3O20", "space_group": "Cmmm", "property": "spin–orbit splittings at the band edges", "method": {"name": "r²SCAN with spin–orbit coupling", "program": "dft", "known_error": "In our tests on 11 semiconductors with no atom heavier than tellurium, r²SCAN's split-off energies were typically 5% under the measured ones (in Carrier and Wei, arXiv:cond-mat/0403409), while its gaps are usually too narrow, and its spin splittings have had only one test against measurement (Sakano et al., arXiv:1205.3005)."}, "notes": ["The bands, and so the gap, were made self-consistent with spin–orbit coupling, with no atom moved.", "The crystal has an inversion, which with time reversal keeps every level twofold, so no band's spins are split.", "The remaining notes are on the crystal's structure and ground state.", "The gap in r²SCAN is typically 20 to 30% too narrow, by our tests."], "values": {"r²SCAN_gap_without_the_coupling_eV": 2.11, "r²SCAN_gap_with_the_coupling_eV": 2.11, "valence_top_at": "Γ", "conduction_bottom_at": "Γ", "valence_spin_splitting_meV": 0, "valence_spin_splitting_coefficient_α_eV_Å": 0, "conduction_spin_splitting_meV": 0, "conduction_spin_splitting_coefficient_α_eV_Å": 0}, "structure": {"cell": {"a": 6.573, "b": 6.572, "c": 15.153}, "sites": [["Ti", "2a", 0, 0, 0], ["Ti", "4k", 0, 0, 0.4005], ["Ti", "4l", 0, 0.5, 0.0971], ["Ti", "4l", 0, 0.5, 0.2982], ["Sn", "2c", 0.5, 0, 0.5], ["Sn", "4k", 0, 0, 0.2], ["O", "4g", 0.3055, 0, 0], ["O", "4j", 0, 0.1879, 0.5], ["O", "8n", 0, 0.1994, 0.0951], ["O", "8n", 0, 0.2005, 0.3036], ["O", "8o", 0.2998, 0, 0.3956], ["O", "8o", 0.312, 0, 0.1984]], "relaxed_in": "r²SCAN", "starting_structure": "a calculated one from the Materials Project"}, "ground_state": {"method": "r²SCAN", "program": "dft", "energy_above_hull_meV_per_atom": 37, "magnetic_order": "none"}, "notes_on_the_results": {"notes": ["Without the coupling, neither edge is a threefold level that lies clear of the other bands, so no split-off energy is given."]}, "run_times": {"this_property": ["r²SCAN+SOC single point with band energies (30 atoms, 32 k-points, with a search for the band edges over many further k-points): 23 s on 16 vCPUs (AMD EPYC)."]}}